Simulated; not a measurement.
{"formula": "YMn2Si2", "space_group": "I4/mmm", "property": "Raman spectrum", "method": {"name": "harmonic modes at Γ, from force constants by displacements in r²SCAN", "program": "The DFT code, with our own scripts for the modes and their symmetries", "known_error": "In our tests on 8 metals, half of 23 measured Raman lines were met within 2.1%, but three were 13 to 15% off."}, "notes": ["Only a few kinds of bond are examined in naming a mode's motion, so it may also stretch others.", "The lines' areas aren't calculated.", "Scattering by magnons is left out.", "The k-points can move a metal's low modes far: in our tests a denser mesh raised one by half in one metal, and made a large imaginary one real in another.", "The remaining notes are on the crystal's structure and ground state.", "r²SCAN can give a metal moments that are too large, or that the real one lacks, and can choose the wrong order."], "caution": "Some of these results are doubtful; see the notes after them.", "values": {"lines_allowed_by_symmetry": 4, "strongest_line_cm-1": null, "strongest_line_percent_of_area": null, "strongest_line_efficiency_1e-9_per_cm_per_sr": null, "total_efficiency_1e-9_per_cm_per_sr": null, "lines": [{"frequency_cm-1": 222, "symmetry": "Eg", "kinetic_energy_and_motion": "Mn 70%, Si 30%"}, {"frequency_cm-1": 242, "symmetry": "B1g", "kinetic_energy_and_motion": "Mn 100%"}, {"frequency_cm-1": 371, "symmetry": "A1g", "kinetic_energy_and_motion": "Si 100%; stretches Si–Si and Mn–Si"}, {"frequency_cm-1": 375, "symmetry": "Eg", "kinetic_energy_and_motion": "Si 70%, Mn 30%; stretches Mn–Si"}], "optical_modes_by_where_symmetry_allows_them": {"Raman": "A1g + B1g + 2Eg", "infrared": "2A2u + 2Eu"}}, "structure": {"cell": {"a": 3.882, "c": 10.486}, "sites": [["Y", "2a", 0, 0, 0], ["Mn", "4d", 0, 0.5, 0.25], ["Si", "4e", 0, 0, 0.3821]], "relaxed_in": "r²SCAN", "starting_structure": "a calculated one from the Materials Project"}, "ground_state": {"method": "r²SCAN", "program": "dft", "energy_above_hull_meV_per_atom": 0, "magnetic_order": "antiferromagnetic"}, "notes_on_the_results": {"notes": ["In r²SCAN the crystal has no gap, so any laser would be in resonance.", "A separate calculation of its harmonic spectrum, by frozen waves, found no imaginary mode at its own wavevectors."]}, "run_times": {"this_property": ["r²SCAN finite-difference Γ-point phonons with their ground state (10 atoms, 588 k-points, spin-polarised): 5.1 min on 16 vCPUs (AMD EPYC)."]}}